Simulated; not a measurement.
{"formula": "MoO3", "space_group": "Pnma", "property": "point defect", "of": {"defect": "Nb on Mo's site"}, "method": {"name": "HSE06 supercell at one k-point, with the atoms relaxed from where r²SCAN+rVV10 left them after a search in PBEsol, and corrected for its size", "program": "VASP 6.6.1, with our DFT code for the band gap and the permittivities, and pydefect 0.10.1 for the correction", "known_error": "Only two deep acceptors' levels were checked, which were 0.06 and 0.13 eV deeper than measured; those tests had no relaxation in the hybrid."}, "notes": ["Charges from +3 to −1 were calculated, in a supercell of 128 atoms whose images lie 10.7 Å apart. There, at one mean-value k-point, away from Γ, VASP relaxed 23 defect structures with PBEsol, and then, with r²SCAN+rVV10, the best at each charge that the defect held. A relaxation stops, often at its first step in the second functional, once it is predicted to gain under 4 meV more in the first or 8 meV in the second, and that gain is counted. One that runs out of steps may have up to 50 meV left. The size correction (after Kumagai and Oba) uses a static permittivity of 7 to 29 by axis.", "The remaining notes are on the crystal's structure and ground state.", "A real form can lie above another if it is made at high pressure or temperature. DFT can also misrank two forms, as r²SCAN puts rutile above anatase, and hcp Co above bcc.", "The gap in r²SCAN+rVV10 is typically 20 to 30% too narrow, by our tests."], "caution": "Some of these results are doubtful; see the notes after them.", "structure": {"cell": {"a": 13.767, "b": 3.677, "c": 3.906}, "sites": [["Mo", "4c", 0.105, 0.25, 0.0779], ["O", "4c", 0.0889, 0.25, 0.5206], ["O", "4c", 0.2256, 0.25, 0.0345], ["O", "4c", 0.4338, 0.25, 0.4999]], "relaxed_in": "r²SCAN+rVV10", "starting_structure": "a measured one from the Crystallography Open Database"}, "values": {"stable_charges": null, "transition_levels": null}, "ground_state": {"method": "r²SCAN+rVV10", "program": "our DFT code", "energy_above_hull_meV_per_atom": 24, "magnetic_order": "none"}, "notes_on_the_results": {"notes": ["VASP then relaxed the perfect cell and five of the defect's structures in HSE06, on the same lattice but without dispersion forces. The perfect cell's atoms moved by up to 0.06 Å, which gained 0.97 eV, and the defect's structures were given the same moves beforehand. The valence-band top is the perfect cell's highest level, moved by r²SCAN's step from its k-point to the true top. The gap of 3.54 eV is HSE06's by our DFT code on r²SCAN's structure, plus the 0.27 eV by which relaxing widened it at the cell's k-point.", "With r²SCAN+rVV10, VASP also ran the states that are stable or nearly so in a larger supercell, of 256 atoms whose images lie 15.6 Å apart, but not every run there finished and came to rest. So they all keep the first cell's energies.", "Its levels in HSE06 aren't settled, since not every run finished soundly.", "Counting from the valence-band top, the study from r²SCAN+rVV10's energies, in HSE06's gap of 3.27 eV on r²SCAN's structure, has (+3/+2) at 0.14 eV; (+2/0) at 1.16 eV; (0/−1) at 1.17 eV.", "These further numbers aren't settled. By HSE06's own states, at +2, +1, 0 and −1, (+2/+1) lies 1.35 eV above the valence-band top, and (+1/−1) lies 1.40 eV above the valence-band top.", "The remaining notes are on the crystal's structure and ground state.", "The crystal lies 24 meV per atom above another structure of this formula, in space group P2_1/c."]}, "run_times": {"this_property": ["Our DFT code, r²SCAN single point, 2 runs (16 atoms): 12 s (50 k-points) and 14 s (196 k-points) on 4 vCPUs (Intel Xeon).", "Our DFT code, r²SCAN single point with band energies, 3 runs (16 atoms): from 7 s (50 k-points, bands at 8 k-points) to 12 s (120 k-points, bands at 4 k-points) on 4 vCPUs, summing to 29 s.", "Our DFT code, HSE06 single point with band energies (16 atoms, 50 k-points, bands at 5 k-points): 41 s on 16 vCPUs (AMD EPYC).", "Our DFT code, r²SCAN DFPT Γ-point phonons, permittivity and Born charges with their ground state (16 atoms, 50 k-points, further k-points of its own for the field's response): 2.6 min on 4 vCPUs (Intel Xeon Platinum 8488C).", "pydefect, finite-size charge corrections, 30 runs: 2 to 5 s each on 4 vCPUs, summing to 1.8 min.", "Its runs, timed or not, include those on the perfect crystal, and the semilocal search for the defect's structures."]}}